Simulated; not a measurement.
{"formula": "MgCd2Se2S", "space_group": "Cmc2_1", "property": "point defect", "of": {"defect": "N on S's site"}, "method": {"name": "r²SCAN+rVV10 supercell at one k-point, searched from several starting structures in PBEsol, corrected for its size, and set against HSE06's band edges", "program": "VASP 6.6.1, with our DFT code for the band edges and the permittivity, and pydefect 0.10.1 for the correction", "known_error": "Twenty-four acceptors' levels were 0.26 eV from measured ones on average, and mostly too deep, and localised holes were up to 0.8 eV too deep; formation energies were 0.5 eV off for Schottky and Frenkel pairs, nearly all in halides, and a like calculation of neutral oxygen vacancies was 0.8 eV off."}, "notes": ["Charges from +1 to −1 were calculated, in a supercell of 48 atoms whose images lie 10.0 Å apart. There, at one mean-value k-point, away from Γ, VASP relaxed nine defect structures with PBEsol, and then, with r²SCAN+rVV10, the best at each charge that the defect held. A relaxation stops, often at its first step in the second functional, once it is predicted to gain under 4 meV more in the first or 8 meV in the second, and that gain is counted. One that runs out of steps may have up to 50 meV left. The size correction (after Kumagai and Oba) uses a static permittivity of 8.1 to 8.7 by axis.", "N₂ is taken as no richer than at 1000 K and 1 bar, and all else is at 0 K.", "The remaining notes are on the crystal's structure and ground state.", "The gap in r²SCAN+rVV10 is typically 20 to 30% too narrow, by our tests."], "caution": "Some of these results are doubtful; see the notes after them.", "structure": {"cell": {"a": 12.679, "b": 7.286, "c": 6.844}, "sites": [["Mg", "4a", 0, 0.153, 0], ["Cd", "8b", 0.1608, 0.3266, 0.4818], ["Se", "8b", 0.1607, 0.327, 0.869], ["S", "4a", 0, 0.1538, 0.3571]], "relaxed_in": "r²SCAN+rVV10", "starting_structure": "a calculated one from the Alexandria database"}, "values": {"host_band_gap_eV": 2.46, "stable_charges": [0, -1], "further_charges_may_be_stable": true, "transition_levels": [{"charges": "0/-1", "above_valence_band_eV": 0.59, "below_conduction_band_eV": 1.87, "kind": "hole localised at the defect"}], "formation_energy_with_fermi_level_at_valence_band_top_eV": {"0": 2.77, "-1": 3.37}, "formation_energy_with_fermi_level_in_mid_gap_eV": 2.13, "growth_for_these_energies": {"favours_the_defect": "most", "chemical_potentials_from_elements_at_0_K_eV": {"N": -1.03, "S": -1.91}, "in_equilibrium_with": ["the phases into which the crystal would decompose, in its place", "elemental Cd", "N₂ gas at 1000 K and 1 bar", "solid CdSe from the Materials Project", "solid MgS from the Materials Project", "solid MgSe from the Materials Project"]}, "unpaired_electrons": {"0": 1, "-1": 0}}, "ground_state": {"method": "r²SCAN+rVV10", "program": "our DFT code", "energy_above_hull_meV_per_atom": 42, "magnetic_order": "none"}, "notes_on_the_results": {"notes": ["Aligned by the mean electrostatic potential, HSE06's valence-band top lies 0.32 eV below r²SCAN+rVV10's, and its conduction-band bottom 0.19 eV above r²SCAN+rVV10's, whose gap is 1.95 eV with the supercell's settings. Unless it is said below, a deep level stays put while those edges move, so its depth changes by that edge's shift.", "At the level (0/−1) the hole is localised on a single N (one with 2 Cd and 2 Mg neighbours). Its energy is taken from the orbital that it empties, in the distorted cell with that orbital filled, since r²SCAN would spread it out, and moves with the valence-band top from r²SCAN to HSE06. In our tests holes that spread this far over their neighbours came out 0.2 to 0.3 eV too deep in a cell of the usual size. It isn't known whether the defect can turn positive, since no starting structure put a second hole into the first one's distortion.", "At a charge of −1, it has 2 Mg at 2.00 Å and 2 Cd at 2.18 Å, where S had 2 Mg at 2.44 Å and 2 Cd at 2.54 Å. At a charge of 0 the defect has the localised hole. 43% of its orbital is on one N, with 14% in all on two Se nearby. The N's 2 bonds to Mg, of 2.00 Å, lengthen by 0.06 Å, and its 2 bonds to Cd, of 2.18 Å, lengthen by 0.05 Å.", "These energies put the crystal 42 meV per atom above its competing phases of other formulas, so it is taken as level with them, which narrows the chemical potentials' range or fixes them.", "The following capture's numbers are only for information, and aren't settled, since the carrier is loosely trapped, and in GaN such a one's emission came out 0.8 eV too low. At a charge of 0 the defect can capture an electron from the conduction-band bottom, which frees 1.87 eV. The atoms then move, by 2.5 amu^½ Å in mass-weighted distance, and give 0.26 eV to phonons, so the emission peaks at 1.61 eV. Of that relaxation, 0.11 eV is the correction for the cell's size, mostly for the ions' polarisation beyond it. The motion and its forces are only those within the cell. By the forces that set off that motion, the phonons' mean energy is 33 meV, and so the Huang–Rhys factor is 8.0. That makes the band 0.22 eV wide at half its height in the cold, and 0.29 eV at 300 K. The two states' parabolas cross 2.5 eV up, which is the classical barrier to capture without light. Any error in HSE06's gap passes into these energies.", "Only the nearest neighbours are listed, so longer bonds may be left out. HSE06 often makes so wide a gap too narrow, by a few tenths of an eV or, in the widest, by over 2 eV, so levels may lie further from one edge or both than is given, and one just inside the true gap may be missed. The edges' error also passes into the formation energies of charged states, and of those with a shallow or localised carrier."]}, "run_times": {"this_property": ["Our DFT code, r²SCAN single point, 2 runs (12 atoms): 14 s (36 k-points) and 30 s (120 k-points) on 4 vCPUs (AMD EPYC).", "Our DFT code, r²SCAN single point with band energies, 2 runs (12 atoms, 36 k-points): 13 s (bands at 4 k-points) and 38 s (bands at 55 k-points) on 4 vCPUs (AMD EPYC).", "Our DFT code, HSE06 single point with band energies (12 atoms, 36 k-points, bands at 1 k-point): 86 s on 16 vCPUs (AMD EPYC).", "Our DFT code, r²SCAN single point with band energies (12 atoms, 64 k-points, bands at 4 k-points): 12 s on 4 vCPUs (AMD EPYC 9R45).", "Our DFT code, r²SCAN DFPT Γ-point phonons, permittivity and Born charges with their ground state (12 atoms, 60 k-points, 5×5×5 k-mesh for the density and further k-points of its own for the field's response): 7.2 min on 4 vCPUs (Intel Xeon 6975P-C).", "pydefect, finite-size charge corrections, 14 runs: 2 to 4 s each on 4 vCPUs (AMD EPYC), summing to 40 s.", "Its runs, timed or not, include those on the perfect crystal, and any on an element, but not those behind its hull of competing phases."]}}